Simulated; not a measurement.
{"formula": "C2H16N2Na4O16P4Zn", "space_group": "P-1", "property": "band gap", "method": {"name": "HSE06, without phonons or spin–orbit coupling, but for the values that name the coupling", "program": "dft"}, "notes": ["Coordinates of k are in the reciprocal axes of the conventional cell."], "values": {"band_gap_eV": 6.65, "gap_type": "indirect", "valence_top_at": "zone-boundary point k = (−0.5, 0.5, 0.5)", "conduction_bottom_at": "Γ", "least_direct_gap_eV": 6.75, "least_direct_gap_at": "Γ", "band_gap_with_spin_orbit_eV": 6.65}, "structure": {"cell": {"a": 5.499, "b": 6.095, "c": 12.282, "alpha": 92.63, "beta": 93.39, "gamma": 93.92}, "sites": [["Na", "2i", 0.0096, 0.5886, 0.8117], ["Na", "2i", 0.3923, 0.4018, 0.3876], ["Zn", "1a", 0, 0, 0], ["C", "2i", 0.4593, 0.9422, 0.2091], ["P", "2i", 0.1478, 0.8958, 0.2518], ["P", "2i", 0.4992, 0.1976, 0.1377], ["O", "2i", 0.0083, 0.8189, 0.1422], ["O", "2i", 0.0797, 0.1125, 0.3033], ["O", "2i", 0.1396, 0.7027, 0.3279], ["O", "2i", 0.2587, 0.2351, 0.0741], ["O", "2i", 0.2808, 0.8484, 0.5482], ["O", "2i", 0.2929, 0.3106, 0.5603], ["O", "2i", 0.2876, 0.821, 0.9365], ["O", "2i", 0.4358, 0.6248, 0.7721], ["N", "2i", 0.484, 0.2466, 0.8623], ["H", "2i", 0.1471, 0.3243, 0.6014], ["H", "2i", 0.1391, 0.8436, 0.5933], ["H", "2i", 0.2199, 0.8061, 0.4732], ["H", "2i", 0.3066, 0.1511, 0.5516], ["H", "2i", 0.3027, 0.2249, 0.8806], ["H", "2i", 0.407, 0.7442, 0.0658], ["H", "2i", 0.41, 0.0444, 0.7202], ["H", "2i", 0.5045, 0.6048, 0.1778]], "relaxed_in": "r²SCAN+rVV10", "starting_structure": "a measured one from the Crystallography Open Database"}, "ground_state": {"method": "r²SCAN+rVV10", "program": "dft", "energy_above_hull_meV_per_atom": 81, "band_gap_eV": 5.45, "magnetic_order": "none"}, "notes_on_the_results": {"notes": ["Spin–orbit coupling doesn't change the gap in r²SCAN on this structure, and so is taken not to change HSE06's."], "on_the_method": {"known_error": "In our tests on 19 crystals other than halides to which it gave over 6 eV, HSE06 missed the measured gap, mostly an edge of absorption, by 0.65 eV on average, and was usually too narrow."}}, "run_times": {"this_property": ["HSE06 single point with band energies (45 atoms, 18 k-points, bands at 7 k-points): 50 s on 16 vCPUs (AMD EPYC).", "r²SCAN single point, 2 runs (45 atoms): 7 s (24 k-points) and 17 s (108 k-points) on 16 vCPUs (AMD EPYC).", "r²SCAN single point with band energies, 2 runs (45 atoms, 24 k-points): 9 s (bands at 7 k-points) and 25 s (bands at 106 k-points) on 16 vCPUs (AMD EPYC).", "r²SCAN+SOC single point with band energies (45 atoms, 24 k-points, with a search for the band edges over many further k-points): 33 s on 16 vCPUs (AMD EPYC).", "Together these used 38 vCPU-minutes.", "Of these, the runs added for a study of the band edges with spin–orbit coupling (methods run: r²SCAN, r²SCAN+SOC) used 24 vCPU-minutes.", "A calculation may also rest on runs that weren't added for it."]}}